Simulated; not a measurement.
{"formula": "C15H18O3S", "space_group": "P2_1", "property": "spin–orbit splittings at the band edges", "method": {"name": "r²SCAN with spin–orbit coupling", "program": "dft", "known_error": "In our tests on 11 semiconductors with no atom heavier than tellurium, r²SCAN's split-off energies were typically 5% under the measured ones (in Carrier and Wei, arXiv:cond-mat/0403409), while its gaps are usually too narrow, and its spin splittings have had only one test against measurement (Sakano et al., arXiv:1205.3005)."}, "notes": ["The bands, and so the gap, were made self-consistent with spin–orbit coupling, with no atom moved.", "Coordinates of k are in the reciprocal axes of the conventional cell.", "The remaining notes are on the crystal's structure and ground state.", "In a crystal of molecules, the gap in r²SCAN+rVV10 was typically 35 to 45% narrower than by G₀W₀ in our tests."], "structure": {"cell": {"a": 6.989, "b": 9.734, "c": 9.965, "beta": 106.27}, "sites": [["C", "2a", 0.0012, 0, 0.3307], ["C", "2a", 0.0426, 0.7001, 0.0394], ["C", "2a", 0.0697, 0.8533, 0.3755], ["C", "2a", 0.1, 0.3431, 0.1754], ["C", "2a", 0.1118, 0.2952, 0.0466], ["C", "2a", 0.1735, 0.0915, 0.4065], ["C", "2a", 0.2134, 0.4742, 0.3947], ["C", "2a", 0.2252, 0.8671, 0.5154], ["C", "2a", 0.2425, 0.431, 0.2573], ["C", "2a", 0.2695, 0.3406, -0.0014], ["C", "2a", 0.317, 0.0065, 0.5225], ["C", "2a", 0.3726, 0.0564, 0.3937], ["C", "2a", 0.403, 0.4726, 0.2071], ["C", "2a", 0.417, 0.4294, 0.0748], ["C", "2a", 0.4279, 0.9726, 0.9952], ["H", "2a", 0.0082, 0.1519, 0.8781], ["H", "2a", 0.024, 0.8119, 0.7858], ["H", "2a", 0.0332, 0.5144, 0.7822], ["H", "2a", 0.0489, 0.2836, 0.6176], ["H", "2a", 0.0807, 0.6192, 0.9754], ["H", "2a", 0.0569, 0.4617, 0.3895], ["H", "2a", 0.1319, 0.527, 0.6385], ["H", "2a", 0.1439, 0.8049, 0.3044], ["H", "2a", 0.1815, 0.7549, 0.088], ["H", "2a", 0.1448, 0.1968, 0.4294], ["H", "2a", 0.2529, 0.5811, 0.4202], ["H", "2a", 0.2793, 0.305, 0.8975], ["H", "2a", 0.3025, 0.411, 0.4805], ["H", "2a", 0.2775, 0.9452, 0.9344], ["H", "2a", 0.3889, 0.9775, 0.3209], ["H", "2a", 0.4275, 0.0836, 0.0108], ["H", "2a", 0.4606, 0.9229, 0.0972], ["H", "2a", 0.4822, 0.1379, 0.4125], ["O", "2a", 0.2615, 0.783, 0.6091], ["O", "2a", 0.2503, 0.0975, 0.7473], ["O", "2a", 0.4898, 0.7126, 0.3365], ["S", "2a", 0.4159, 0.0855, 0.6878]], "relaxed_in": "r²SCAN+rVV10", "starting_structure": "a measured one from the Crystallography Open Database"}, "values": {"r²SCAN_gap_without_the_coupling_eV": 4.02, "r²SCAN_gap_with_the_coupling_eV": 4.02, "valence_top_at": "zone-boundary point k = (0, 0, 0.5)", "conduction_bottom_at": "zone-boundary point k = (0, 0, 0.5)", "valence_spin_splitting_meV": 0, "valence_spin_splitting_coefficient_α_eV_Å": "under 0.05", "conduction_spin_splitting_meV": 0, "conduction_spin_splitting_coefficient_α_eV_Å": "under 0.05"}, "ground_state": {"method": "r²SCAN+rVV10", "program": "dft", "energy_above_hull_meV_per_atom": 183, "magnetic_order": "none"}, "notes_on_the_results": {"notes": ["Without the coupling, neither edge is a threefold level that lies clear of the other bands, so no split-off energy is given.", "Spins at the valence edge: the band's two branches lie within 1 meV of each other. Near the zone-boundary point k = (0, 0, 0.5) they have no splitting that is linear in k, or one with a coefficient under 0.05 eV Å.", "Spins at the conduction edge: the band's two branches lie within 1 meV of each other. Near the zone-boundary point k = (0, 0, 0.5) they have no splitting that is linear in k, or one with a coefficient under 0.05 eV Å."]}, "run_times": {"this_property": ["r²SCAN single point, 2 runs (74 atoms): 12 s (20 k-points) and 44 s (60 k-points) on 16 vCPUs (Intel Xeon).", "r²SCAN single point with band energies, 3 runs (74 atoms, 20 k-points): from 19 s (bands at 10 k-points) to 31 s (bands at 24 k-points) on 16 vCPUs, summing to 76 s.", "r²SCAN+SOC single point with band energies (74 atoms, 20 k-points, with a search for the band edges over many further k-points): 4.9 min on 16 vCPUs (Intel Xeon).", "Together these used 1.9 vCPU-hours."]}}